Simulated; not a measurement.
{"formula": "Ti6In2N", "space_group": "P4/mmm", "property": "surface energy and work function", "of": {"face": "(1 0 1)", "terminations": ["half a plane of Ti, with TiIn at 0.94 Å beneath it as cut", "half a plane of Ti, with TiIn at 0.94 Å beneath it as cut"]}, "method": {"name": "r²SCAN on a slab", "program": "dft"}, "notes": ["The cut leaves half of one plane on each side, and a face that ends in a whole plane can have very different values.", "The cut breaks 25.3 Ti–In (2.93 to 2.99 Å), 25.3 Ti–Ti (2.93 to 2.99 Å) and 2.5 Ti–N (2.07 Å) bonds per nm², for the two new faces together.", "The slab's two sides end in the same planes, but their atoms may lie differently, so its energy and stress are their means, and any pair of numbers has one for each.", "The slab is bare and stoichiometric. A learned potential (PET-OMat) chose its cut and starting positions, from which r²SCAN relaxed it, with its middle held.", "The remaining notes are on the crystal's structure and ground state.", "r²SCAN can give a metal moments that are too large, or that the real one lacks, and can choose the wrong order."], "caution": "Some of these results are doubtful; see the notes after them.", "structure": {"cell": {"a": 4.149, "c": 8.557}, "sites": [["Ti", "2e", 0, 0.5, 0.5], ["Ti", "2f", 0, 0.5, 0], ["Ti", "2g", 0, 0, 0.2482], ["In", "2h", 0.5, 0.5, 0.2515], ["N", "1a", 0, 0, 0]], "relaxed_in": "r²SCAN", "starting_structure": "a calculated one, made by putting other elements into a structure from the Materials Project or the Crystallography Open Database and relaxing it with the learned potential PET-OMat", "slab": {"atoms": 27, "thickness_A": 11.2, "surface_cell": {"a": 4.15, "b": 9.51, "gamma": 90.0}}}, "values": {"mean_surface_energy_J_per_m2": null, "work_function_eV": null}, "ground_state": {"method": "r²SCAN", "program": "dft", "energy_above_hull_meV_per_atom": 34, "magnetic_order": "ferromagnetic", "kind_of_order_is_decided_in_this_method": false}, "notes_on_the_results": {"notes": ["The slab, or the cell that it's set against, may not have kept the crystal's state of spins and orbitals. So its figures are unreliable, and none is given as a value.", "The remaining notes are on the crystal's structure and ground state.", "The crystal lies 34 meV per atom above another structure of this formula, one built by analogy with a form of Ti₆In₂O, in space group P-3m1.", "The magnetic order is undecided, since the lowest states are too close to rank with confidence."], "on_the_method": {"known_error": "None applies, since it gives no value."}}, "run_times": {"this_property": ["The learned potential PET-OMat, first guess at the structure, which DFT may not use (9 atoms): 9 s on 4 vCPUs (AMD EPYC).", "The learned potential PET-OMat, screening and relaxations of candidate slabs, 3 runs (at most 96 atoms): from 28 s (1 face) to 2.5 min (12 faces) on 16 vCPUs (AMD EPYC), summing to 3.8 min.", "r²SCAN relaxation in a fixed cell, 5 runs (spin-polarised, cell with vacuum): from 42 s (18 atoms, 81 k-points, 5 steps) to 7.0 min (54 atoms, 20 k-points, 6 steps) on 16 vCPUs (AMD EPYC), summing to 14 min.", "r²SCAN single point, 9 runs (spin-polarised): from 23 s (9 atoms, 1,568 k-points) to 8.6 min (54 atoms, 42 k-points, cell with vacuum) on 16 vCPUs (AMD EPYC), summing to 21 min.", "Together these used 10 vCPU-hours.", "These runs were for 5 cuts of its faces together."]}}